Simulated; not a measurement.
{"formula": "KBiO3", "space_group": "Pn-3", "property": "core-level binding energy in X-ray photoemission", "of": {"line": "Bi 4f7/2"}, "method": {"name": "HSE06 without the valence electrons' spin–orbit coupling, with a core electron taken out of one atom in a supercell of 60 atoms, and the valence electrons relaxed (ΔSCF)", "program": "dft", "known_error": "In our tests without moments, this calculation in HSE06 put 15 measured lines of elements past Ti too low by 0.4 to 2.8 eV, so only differences between one element's crystals should be set against measurements."}, "notes": ["The hole leaves the supercell charged. The DFT code adds 0.49 eV for its periodic images, with the electrons' permittivity of 4.1 that it gives in r²SCAN.", "Counted from the valence band's top, an energy tells as much of that top as of the atom's charge, and a spectrum that is counted from the Fermi level would lie higher.", "The energies are the calculation's own, with no measured line to set their scale. In the supercell, the DFT code's search for a lower state of the electrons was off. Satellites, vibrations and surfaces are left out.", "The remaining notes are on the crystal's structure and ground state.", "A real form can lie above another if it is made at high pressure or temperature. DFT can also misrank two forms, as r²SCAN puts rutile above anatase, and hcp Co above bcc.", "The gap in r²SCAN is typically 20 to 30% too narrow, by our tests."], "caution": "The crystal's structure or ground state is in some doubt; see the notes after the results.", "values": {"binding_energy_from_the_valence_band_top_eV": 154.36, "counted_from": "the valence band's top"}, "structure": {"origin_choice": 2, "cell": {"a": 10.038}, "sites": [["K", "4b", 0, 0, 0], ["K", "8e", 0.4058, 0.4058, 0.4058], ["Bi", "12g", 0.09, 0.75, 0.25], ["O", "12f", 0.6103, 0.25, 0.25], ["O", "24h", 0.0375, 0.086, 0.747]], "relaxed_in": "r²SCAN", "starting_structure": "a calculated one from the Materials Project"}, "ground_state": {"method": "r²SCAN", "program": "dft", "energy_above_hull_meV_per_atom": 6, "magnetic_order": "none"}, "notes_on_the_results": {"notes": ["The same calculation in plain r²SCAN gives 156.36 eV. Part of that difference is the core's own, and alike in all of the element's crystals.", "The remaining notes are on the crystal's structure and ground state.", "The crystal lies 6 meV per atom above another structure of this formula, one built by analogy with a form of KSbO₃, in space group R-3."]}, "run_times": {"this_property": ["HSE06 single point (60 atoms, 2×2×2 k-mesh): 78 s on 16 vCPUs (Intel Xeon).", "r²SCAN DFPT permittivity and Born charges with their ground state (60 atoms, 32 k-points, further k-points of its own for the field's response): 5.3 min on 16 vCPUs (AMD EPYC).", "pydefect, image-charge correction: 1 s on 4 vCPUs (Intel Xeon).", "HSE06 ΔSCF core-level binding energy from a ground state and a spin-polarised core-hole run (60 atoms, 2×2×2 k-mesh): 37 min on 32 vCPUs (Intel Xeon).", "r²SCAN single point (60 atoms, 2×2×2 k-mesh): 28 s on 4 vCPUs (Intel Xeon).", "r²SCAN ΔSCF core-level binding energy from a ground state and a spin-polarised core-hole run (60 atoms, 2×2×2 k-mesh): 94 s on 16 vCPUs (Intel Xeon).", "Together these used 22 vCPU-hours."]}}